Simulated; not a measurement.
{"formula": "LaRhGa4Ge2", "space_group": "P4/mmm", "property": "optical response and colour of a metal", "method": {"name": "r²SCAN", "program": "dft", "known_error": "In our tests on 21 metals, its reflectance near 633 nm missed the measured one by 4 percentage points in the median, but by 19 to 28 in copper, TiN and AuAl₂, and in an earlier test by 38 in VN."}, "notes": ["The spectrum is that of independent particles, without local fields or spin–orbit coupling. The free electrons' damping isn't calculated, but taken as 0.1 eV. The transitions between bands are smeared by 0.1 eV, and their lifetimes, which would smooth peaks and dips, are left out.", "A reflectance is a flat surface's at normal incidence, and the colour is that of its mirror reflection in daylight. They and ε are means over polarisations. The film is free-standing and has that mean ε, and the sunlight is AM1.5G. The sphere is far smaller than the wavelength, and a value for a range is a mean over photon energy. The dip is the lowest clear local minimum from 390 to 750 nm, and its place is only rough.", "r²SCAN misplaces the f levels of La, so the transitions from or to them are unreliable.", "The lowest plasmon is taken as the first energy at which ε₁ rises through zero with an ε₂ under 2, or under 5 if that zero is sharp. The strongest peak of energy loss can lie far higher. Over 8 eV ε₁ often grazes zero, so the plasmon can be many eV wide, and another zero could have counted. Its energy hasn't been tested against measurement."], "values": {"unscreened_plasma_energy_of_free_electrons_eV": 3.84, "least_unscreened_plasma_energy_over_polarisations_eV": 3.57, "polarisation_of_plasmon_and_onset": "across c", "lowest_plasmon_eV": 15.14, "interband_onset_eV": null, "reflectance_percent": {"450 nm": 54, "550 nm": 55, "633 nm": 60, "650 nm": 60}, "permittivity_at_633_nm": {"ε1": -1.4, "ε2": 25}, "dip_in_reflectance": {"wavelength_nm": 430, "reflectance_percent": 53}, "interband_ε2": {"0.5 eV": 88, "0.75 eV": 58, "1 eV": 42, "1.25 eV": 33, "1.5 eV": 23, "2 eV": 25, "3 eV": 18, "5 eV": 8.7}, "plasmonic_quality_−ε1/ε2_at_633_nm": 0.06, "colour_CIELAB": {"L*": 80, "a*": 3, "b*": 2, "C*": 4}, "sunlight_absorbed_by_an_opaque_piece_percent": 38, "daylight_through_a_10_nm_film_percent": 21, "width_of_hyperbolic_range_eV": 0.0, "absorption_of_a_small_sphere_in_water_um2_per_um3": {"400 to 700 nm": 13, "700 to 1350 nm": 4.2}, "mean_interband_ε2_from_800_to_2500_nm": 45}, "structure": {"cell": {"a": 4.394, "c": 7.87}, "sites": [["La", "1a", 0, 0, 0], ["Rh", "1b", 0, 0, 0.5], ["Ga", "4i", 0, 0.5, 0.335], ["Ge", "2h", 0.5, 0.5, 0.1524]], "relaxed_in": "r²SCAN", "starting_structure": "a calculated one, made by putting other elements into a structure from the Materials Project or the Crystallography Open Database and relaxing it with the learned potential PET-OMat"}, "ground_state": {"method": "r²SCAN", "program": "dft", "energy_above_hull_meV_per_atom": 23, "magnetic_order": "none"}, "notes_on_the_results": {"notes": ["The free electrons' plasma energy is 3.84 eV (4.0 across c and 3.6 along c). The plasmon is given for light polarised across c, where the crystal conducts best. With the transitions between bands, the lowest plasmon lies at 15.14 eV, where that polarisation's ε₁ rises through zero and ε₂, with the free electrons' part, is 0.38.", "For light polarised across c, the ε₂ of the transitions between bands is already over 1 at 0.3 eV, the lowest energy that is looked at, so no onset is given. A clear window, in which it stays under 1 just above the plasmon, is looked for only where the plasmon lies under 5 eV.", "At 633 nm, by axis, ε is −5.2 + 20i across c and 6.1 + 36i along c.", "The absorption of a small sphere of it in water has no strong, clear peak between 0.5 and 5 eV, but rises to 61 μm² per μm³ by 5 eV. The sphere's plasmon needs ε₁ near −3.5 and a small ε₂.", "From 0.94 eV to 2.05 eV, ε₁ is negative for one polarisation and positive for another, and that is the widest of several such stretches. But to count as hyperbolic it has to be larger in size than ε₂ in both, and no such range is 0.05 eV wide. Within that stretch it comes nearest at 1.40 eV, where ε is −19 + 29i across c and 15 + 22i along c."]}, "run_times": {"this_property": ["r²SCAN single point with independent-particle optics (8 atoms, 384 k-points, 62 empty bands, k·p interpolation between the k-points): 25 min on 4 vCPUs (Intel Xeon)."]}}